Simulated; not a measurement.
{"series": "Ions by the loss of thf from MBr3(thf), in the gas", "what_changes": "the central atom, M", "about": "These values are gathered from the members' own records, and the series may have further members that aren't given here. A pair of members is compared in the methods that have both. The methods disagree on it if two put it in opposite orders, each by more than any stated margin, and it's otherwise too close to tell if one is within that margin. Signs are counted likewise. A percentage is null where the mean size is within the margin. Agreement between methods doesn't show that they're right.", "quantities": [{"quantity": "the threshold at 0 K of dissociative ionisation, in eV", "methods_and_checks": ["A threshold is the least energy that an electron has to bring for the parts at rest, with no barrier or resonance calculated, and a negative one means that the step gives out energy. Single points in PySCF, in a triple-zeta basis with diffuse functions (quadruple zeta for CCSD(T)), on ωB97X-D3(BJ) structures, with a shared spin–orbit shift and, unless the value is vertical, zero-point energy. A member may never have been made. Each ion has the lowest form that any start reached. Other isomers weren't searched for, and may lie lower. The check that follows covers only the members that are marked as within it. On 16 measured thresholds of dissociative ionisation (of halomethanes, three hydrides and three carbonyls), ωB97M-V is off by a mean of 0.25 eV (2.1%), which passes the limit of 3% that was set beforehand, as do its trends."], "members": [{"member": "e⁻ + BBr3(thf) → BBr3⁺ + THF + 2 e⁻", "ωB97M-V": 11.25, "PBE0-D3(BJ)": 10.99, "r²SCAN-D4": 10.89, "B2GP-PLYP-D3(BJ)": 11.18, "CCSD(T)": 11.35}, {"member": "e⁻ + AlBr3(thf) → AlBr3⁺ + THF + 2 e⁻", "ωB97M-V": 12.01, "PBE0-D3(BJ)": 11.78, "r²SCAN-D4": 11.76, "B2GP-PLYP-D3(BJ)": 12.01, "CCSD(T)": 12.14}, {"member": "e⁻ + GaBr3(thf) → GaBr3⁺ + THF + 2 e⁻", "ωB97M-V": 11.54, "PBE0-D3(BJ)": 11.3, "r²SCAN-D4": 11.33, "B2GP-PLYP-D3(BJ)": 11.58}, {"member": "e⁻ + InBr3(thf) → InBr3⁺ + THF + 2 e⁻", "ωB97M-V": 11.31, "PBE0-D3(BJ)": 11.05, "r²SCAN-D4": 11.09, "B2GP-PLYP-D3(BJ)": 11.32}], "agreement": {"margin": 0.05, "all methods": {"on_each_member's_sign": {"agree": 4, "disagree": 0}, "on_each_pair's_order": {"agree": 6, "disagree": 0}}, "PBE0-D3(BJ) against ωB97M-V": {"on_each_member's_sign": {"agree": 4, "disagree": 0}, "on_each_pair's_order": {"agree": 6, "disagree": 0}, "mean_difference": -0.247, "mean_absolute_difference_as_percent_of_the_mean_size": 2.1, "mean_absolute_difference_in_changes_between_members_as_percent_of_their_mean_size": 4.4}, "r²SCAN-D4 against ωB97M-V": {"on_each_member's_sign": {"agree": 4, "disagree": 0}, "on_each_pair's_order": {"agree": 6, "disagree": 0}, "mean_difference": -0.26, "mean_absolute_difference_as_percent_of_the_mean_size": 2.3, "mean_absolute_difference_in_changes_between_members_as_percent_of_their_mean_size": 19.1}, "B2GP-PLYP-D3(BJ) against ωB97M-V": {"on_each_member's_sign": {"agree": 4, "disagree": 0}, "on_each_pair's_order": {"agree": 6, "disagree": 0}, "mean_difference": -0.005, "mean_absolute_difference_as_percent_of_the_mean_size": 0.3, "mean_absolute_difference_in_changes_between_members_as_percent_of_their_mean_size": 13.5}, "CCSD(T) against ωB97M-V": {"on_each_member's_sign": {"agree": 2, "disagree": 0}, "on_each_pair's_order": {"agree": 1, "disagree": 0}, "mean_difference": 0.115, "mean_absolute_difference_as_percent_of_the_mean_size": 1.0, "mean_absolute_difference_in_changes_between_members_as_percent_of_their_mean_size": 3.9}}}, {"quantity": "the threshold at 0 K of dissociative attachment, with the electron on what remains, in eV", "methods_and_checks": ["A threshold is the least energy that an electron has to bring for the parts at rest, with no barrier or resonance calculated, and a negative one means that the step gives out energy. Single points in PySCF, in a triple-zeta basis with diffuse functions (quadruple zeta for CCSD(T)), on ωB97X-D3(BJ) structures, with a shared spin–orbit shift and, unless the value is vertical, zero-point energy. A member may never have been made. Each ion has the lowest form that any start reached. Other isomers weren't searched for, and may lie lower. Thresholds of attachment aren't checked against measurements."], "members": [{"member": "e⁻ + BBr3(thf) → BBr3⁻ + THF", "ωB97M-V": 0.09, "PBE0-D3(BJ)": -0.17, "r²SCAN-D4": -0.28, "B2GP-PLYP-D3(BJ)": 0.01, "CCSD(T)": -0.02}, {"member": "e⁻ + AlBr3(thf) → AlBr3⁻ + THF", "ωB97M-V": 0.14, "PBE0-D3(BJ)": -0.11, "r²SCAN-D4": -0.12, "B2GP-PLYP-D3(BJ)": 0.11, "CCSD(T)": 0.07}, {"member": "e⁻ + GaBr3(thf) → GaBr3⁻ + THF", "ωB97M-V": -0.87, "PBE0-D3(BJ)": -0.97, "r²SCAN-D4": -1.0, "B2GP-PLYP-D3(BJ)": -0.75}, {"member": "e⁻ + InBr3(thf) → InBr3⁻ + THF", "ωB97M-V": -1.31, "PBE0-D3(BJ)": -1.41, "r²SCAN-D4": -1.45, "B2GP-PLYP-D3(BJ)": -1.25}], "agreement": {"margin": 0.05, "all methods": {"on_each_member's_sign": {"agree": 2, "disagree": 2}, "on_each_pair's_order": {"agree": 5, "disagree": 0, "too_close_to_tell": 1}}, "PBE0-D3(BJ) against ωB97M-V": {"on_each_member's_sign": {"agree": 2, "disagree": 2}, "on_each_pair's_order": {"agree": 5, "disagree": 0, "too_close_to_tell": 1}, "mean_difference": -0.177, "mean_absolute_difference_as_percent_of_the_mean_size": 29.5, "mean_absolute_difference_in_changes_between_members_as_percent_of_their_mean_size": 11.9}, "r²SCAN-D4 against ωB97M-V": {"on_each_member's_sign": {"agree": 2, "disagree": 2}, "on_each_pair's_order": {"agree": 5, "disagree": 0, "too_close_to_tell": 1}, "mean_difference": -0.225, "mean_absolute_difference_as_percent_of_the_mean_size": 37.3, "mean_absolute_difference_in_changes_between_members_as_percent_of_their_mean_size": 15.8}, "B2GP-PLYP-D3(BJ) against ωB97M-V": {"on_each_member's_sign": {"agree": 3, "disagree": 0, "too_close_to_tell": 1}, "on_each_pair's_order": {"agree": 5, "disagree": 0, "too_close_to_tell": 1}, "mean_difference": 0.0175, "mean_absolute_difference_as_percent_of_the_mean_size": 12.0, "mean_absolute_difference_in_changes_between_members_as_percent_of_their_mean_size": 13.0}, "CCSD(T) against ωB97M-V": {"on_each_member's_sign": {"agree": 1, "disagree": 0, "too_close_to_tell": 1}, "on_each_pair's_order": {"agree": 0, "disagree": 0, "too_close_to_tell": 1}, "mean_difference": -0.09, "mean_absolute_difference_as_percent_of_the_mean_size": 78.3, "mean_absolute_difference_in_changes_between_members_as_percent_of_their_mean_size": 80.0}}}]}